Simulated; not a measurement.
{"formula": "Nb3P6TeO24", "space_group": "R3", "property": "band gap", "method": {"name": "HSE06, without phonons or spin–orbit coupling", "program": "dft", "known_error": "In our one test on a magnet of a 4d or 5d metal HSE06's gap was about 2 eV wider than the measured one, and in 44 magnetic insulators of 3d metals it missed by 0.7 eV on average."}, "notes": ["Spin–orbit coupling, which is left out, may change this gap.", "An atomic sphere holds only a third to three quarters of a 4d or 5d ion's spin.", "Coordinates of k are in the reciprocal axes of the conventional cell.", "The remaining notes are on the crystal's structure and ground state.", "r²SCAN can choose the wrong magnetic order, or give one to a crystal that really has none."], "caution": "Some of these results are doubtful; see the notes after them.", "values": {"band_gap_eV": 1.12, "gap_type": "direct", "valence_top_at": "Γ", "conduction_bottom_at": "Γ", "least_direct_gap_eV": 1.12, "band_gap_with_spin_orbit_eV": null, "sizes_of_the_largest_moments_within_atomic_spheres_μB": {"Nb": 0.49}}, "structure": {"cell": {"a": 8.745, "c": 22.347}, "sites": [["Nb", "3a", 0, 0, 0], ["Nb", "3a", 0, 0, 0.2158], ["Nb", "3a", 0, 0, 0.4968], ["P", "9b", -0.0025, 0.2804, 0.6065], ["P", "9b", 0.0161, 0.7344, 0.1055], ["Te", "3a", 0, 0, 0.7128], ["O", "9b", 0.0123, 0.1893, 0.5498], ["O", "9b", 0.0194, 0.8306, 0.1636], ["O", "9b", 0.0751, 0.8601, 0.0521], ["O", "9b", 0.0777, 0.8333, 0.7642], ["O", "9b", 0.1449, 0.476, 0.9305], ["O", "9b", 0.1556, 0.6765, 0.1142], ["O", "9b", 0.187, 0.45, 0.325], ["O", "9b", 0.1751, 0.4437, 0.619]], "relaxed_in": "r²SCAN", "starting_structure": "a guess, made by putting other elements into another crystal's structure, and relaxing or resizing it with learned potentials"}, "ground_state": {"method": "r²SCAN", "program": "dft", "energy_above_hull_meV_per_atom": 14, "band_gap_eV": 0.22, "band_gap_with_spin_orbit_eV": 0.21, "magnetic_order": "ferromagnetic"}, "notes_on_the_results": {"notes": ["Both edges belong to the majority spin.", "The valence bands are as high at a point near k = (0.11, 0.22, 0.06), to within 0.01 eV.", "HSE06 can hold up moments and open a false gap in a compound of a 4d or 5d metal that is really a metal, as many ruthenates and molybdates are.", "HSE06 with spin–orbit coupling isn't set up here for magnets. The change that the coupling makes in r²SCAN would leave a gap of 1.11 eV, but what it does to this partly filled shell there needn't hold in HSE06."]}, "run_times": {"this_property": ["HSE06 single point with band energies, 2 runs (34 atoms, 16 k-points, spin-polarised): 2.4 min (bands at 3 k-points) and 2.5 min (bands at 5 k-points) on 16 vCPUs (AMD EPYC)."]}}